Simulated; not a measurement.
{"formula": "HgGa4As4S", "space_group": "R3m", "property": "second-order optical susceptibility", "method": {"name": "r²SCAN perturbation theory to third order, for the electrons at low frequency with the ions held", "program": "The DFT code, with our own scripts for the figures over directions", "known_error": "The error of these figures isn't known, since our tests against measurement counted no such run."}, "notes": ["The response has local fields but no excitons, and keeps r²SCAN's own gap, which is about 0.7 eV on its k-mesh, though a mesh can miss the band edges.", "The values leave out spin–orbit coupling."], "caution": "Some of these results are doubtful; see the notes after them.", "values": {"powder_d_pm_per_V": null, "largest_d_with_pump_and_harmonic_polarised_alike_pm_per_V": null}, "structure": {"cell": {"a": 4.024, "c": 49.834}, "sites": [["Hg", "3a", 0, 0, 0], ["Ga", "3a", 0, 0, 0.1982], ["Ga", "3a", 0, 0, 0.4004], ["Ga", "3a", 0, 0, 0.5968], ["Ga", "3a", 0, 0, 0.7993], ["As", "3a", 0, 0, 0.0511], ["As", "3a", 0, 0, 0.2475], ["As", "3a", 0, 0, 0.4497], ["As", "3a", 0, 0, 0.8486], ["S", "3a", 0, 0, 0.6426]], "relaxed_in": "r²SCAN", "starting_structure": "a calculated one, made by putting other elements into a structure from the Materials Project or the Crystallography Open Database and relaxing it with the learned potential PET-OMat"}, "ground_state": {"method": "r²SCAN", "program": "dft", "energy_above_hull_meV_per_atom": 13, "magnetic_order": "none"}, "notes_on_the_results": {"notes": ["This run failed a check, so its figures are only in these notes, as calculated, and aren't given as values. In r²SCAN the least direct gap is only 0.68 eV, under our limit of 0.7 eV, below which a response of third order depends strongly on the gap, and may not be converged.", "d = χ⁽²⁾/2 in pm/V, with x along a and z along c: d₃₃ = +122, d₂₂ = −92.9, d₃₁ = −87.0, and symmetry gives the rest.", "Kurtz and Perry's root mean square over orientations, as for a powder, is 107 pm/V. With the pump and its harmonic polarised alike, d reaches 152 pm/V, at θ = 68° from z and φ = −30° from x.", "The electrons' refractive index at low frequency is 3.343 for light polarised across c and 3.370 along it. Miller's ratio, the powder's d over the cube of the mean susceptibility of 10.2, is 0.100 pm/V. The run bounds its own numerical error at 0.12 pm/V in an entry of d.", "The remaining notes are on the crystal's structure and ground state.", "Without spin–orbit coupling, a narrow gap in r²SCAN of a compound of Sb, Te, Hg or Tl can be too wide as well as too narrow."]}, "run_times": {"this_property": ["r²SCAN DFPT Raman tensors and χ⁽²⁾ with their ground state (10 atoms, 49 k-points, 1,323-point k-mesh for the density and further k-points of its own for the field's response): 29 min on 16 vCPUs (AMD EPYC)."]}}